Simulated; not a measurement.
{"subject": "β-Ga₂O₃ with La on 4.17% of the Ga sites (1.6×10²¹ cm⁻³)", "series": ["Dopants on 4.17% of the Ga sites of β-Ga₂O₃ (1.6×10²¹ cm⁻³)", "La on Ga in β-Ga₂O₃"], "host": {"name": "β-Ga₂O₃", "space_group": "C2/m", "conventional_vectors_ang": {"a": [12.256, 0.0, 0.005], "b": [0.0, 3.04, 0.0], "c": [-1.389, 0.0, 5.641]}, "about": "Its lattice was relaxed beforehand in our DFT code, with r²SCAN.", "conduction_edge_at": "Γ", "valence_edge_at": "a point 0.70 Å⁻¹ from Γ"}, "cell": {"about": "One neutral dopant in a periodic cell with the undoped lattice, so the dopants form an ordered array, all of them substitutional, with no pairs, clusters or compensating defects. It doesn't show whether so much can be dissolved, or how much of it would be active in a real sample. In particular, one neutral dopant can't form a negative DX centre by taking another's electron.", "formula": "Ga23O36La", "nearest_dopants_apart_ang": 8.7, "vectors_ang": [[4.74, 4.56, 5.643], [-4.74, 4.56, -5.643], [-7.517, 4.56, 5.638]]}, "structure": {"method": "r²SCAN in VASP 6.6.1 (our patched build), on a k-mesh of 3×3×3, through Γ, with our own optimiser. PBEsol first relaxed 12 starts with no symmetry in a cell of 60 atoms: the dopant on each of the 2 distinct sites, and on the best one or two, with its neighbours moved out or in, with a bond broken in either of two ways, and shaken. r²SCAN then relaxed the lowest few there, each with the symmetry that it nearly had, and the best once more with no symmetry and a bond stretched. A form with less symmetry is taken only if it's lower by about 0.03 eV. In r²SCAN, a dopant whose valence differs from the replaced atom's began with a moment, and unless one is given lost it, or was lower without it. A hybrid's own relaxation, which wasn't run, might trap a carrier that this leaves free.", "site": "Ga 4i, beside 6 O", "point_group": "m", "keeps_the_site's_symmetry": true, "dopant's_move_ang": 0.34, "bonds_ang": ["O 2.219", "O 2.257", "O 2.257", "O 2.400", "O 2.433", "O 2.433"], "the_replaced_atom's_bonds_ang": ["O 1.938", "O 1.945", "O 1.945", "O 2.012", "O 2.073", "O 2.073"], "atoms_near_the_dopant_ang": ["La 0.000 0.000 0.000", "O 2.219 0.000 -0.004", "O -0.699 1.888 1.020", "O -0.699 -1.888 1.020", "O -2.144 0.000 -1.078", "O 0.036 1.682 -1.758", "O 0.036 -1.682 -1.758", "O 0.917 0.000 2.644", "Ga -0.122 3.105 -0.347", "Ga -0.122 -3.105 -0.347", "Ga -0.030 1.606 2.700", "Ga -0.030 -1.606 2.700", "Ga -1.835 1.512 -2.398", "Ga -1.835 -1.512 -2.398", "Ga 2.985 -1.596 0.336", "Ga 2.985 1.597 0.336", "Ga -3.413 0.000 0.270", "O -2.826 0.000 2.026", "O 1.817 -3.007 0.036", "O 1.817 3.007 0.036", "O 2.312 0.000 -2.726", "Ga 1.373 1.552 -3.039", "Ga 1.373 -1.552 -3.039", "O -1.436 0.000 -3.572", "O -2.064 3.090 -1.042", "O -2.064 -3.090 -1.042", "O 3.278 -1.529 2.119", "O 3.278 1.529 2.119"], "other_forms": [{"energy_over_it_eV": 0.55, "site": "Ga 4i, beside 4 O", "point_group": "m", "keeps_the_site's_symmetry": true, "dopant's_move_ang": 0.05, "bonds_ang": ["O 2.156", "O 2.158", "O 2.158", "O 2.208"]}]}, "lattice_strain": {"method": "r²SCAN in VASP 6.6.1 (our patched build): the doped cell's stress, less the undoped cell's and corrected for the plane waves' cutoff and the forces left on its atoms, over the host's stiffness. This is the strain that would free the cell, to first order, averaged over the dopant's orientations. It includes the free carriers' own effect. The bands below are at the undoped lattice, and the gap's further change is the undoped host's under this strain, in r²SCAN.", "known_error": "Against measured lattices, for 17 dopants in Si, Ge, diamond, GaAs, GaSb and two oxides, the median error in the strain over the dopants' density was 0.25 Å³, or 9%, with every sign right, which passed our check. In those oxides, Nb's in SrTiO₃ was 1% too large, and Sn's in In₂O₃ 37% too small. It has no layered host.", "mean_linear_strain_percent": 0.981, "by_axis_percent": {"along a": 0.934, "along b": 1.382, "normal to a and b": 0.627}, "linear_strain_over_the_dopants'_density_ang3": 6.19, "gap's_further_change_eV": -0.234}, "bands": {"method": "Each method is a self-consistent run in VASP 6.6.1 (our patched build) on the structure above, with a Gaussian smearing of 0.08 eV and no spin–orbit coupling. Our own script unfolds its orbitals by projecting them on the host's Bloch states. A doped cell's band edge is where most of the weight of the host's edge state has gone, so the dopant's own states may lie in the gap beyond it. Where the dopant splits degenerate states, an edge or valley is the mean of those that fold onto one k-point of the cell. Changes are from the same cell with no dopant, and an edge's own shift is against the mean potential at the cores of the host's atoms beyond the dopant's neighbours. A share on an atom is that of the weight within all the atoms' spheres. Carriers count as free where over half of their orbital (or 35%, if that gives a whole number of them) lies on the host's few states nearest the edge, or nearly all on its nearest dozen, and the edge itself holds some. Two filled orbitals that share one such state evenly count as one. The plane waves reach 430 eV, with the PAW files Ga_d_GW, La_GW and O_GW. The array folds host states near the conduction edge onto each other, and the dopant's self-consistent potential mixes them. The scattering potential is the root-mean-square matrix element between those that first become nearly level, about 1.21 eV from the edge and 0.67 Å⁻¹ apart, times the cell's volume. Where a second band is nearly level at the same wavevector, the mean includes the element with it too, which may be zero by symmetry. In the Born approximation the rate of scattering between them goes as its square. It isn't a mobility, and says nothing of scattering between other states. It's left out where the dopant mixes them strongly with further levels. Levels are from the doped cell's valence edge, and their ranges are over the k-points that were run. The dopant's own are the states with over a quarter of their weight on it, within the energies that were looked at.", "known_error": "For 11 isovalent dopants in tetrahedral hosts and In₂O₃, HSE06's change of gap, with the lattice free, always had the measured sign, and a median error of 0.02 eV, or 18% (15 to 34% in the meta-GGAs). It missed our check on the differences between one host's dopants. In our tests on F in ZnO and Al in Si, a cutoff of 620 eV with finer grids moved the meta-GGAs' change of gap, Fermi level and mass by at most 1%. For Al in 54 atoms of Si, a finer k-mesh moved HSE06's by 3%, 1% and under 1%. The array's shape matters. For 147 dopants in two shapes of cell, scaled to one concentration, r²SCAN's change of gap differed by a median of 0.012 eV (28% of it), and for one in ten by over 0.04 eV, or more than its own size. ", "HSE06, a screened hybrid": {"k_mesh": "2×2×2, shifted off Γ", "spin": "It was run without spin.", "outcome": "It gives no free carriers.", "undoped_gap_eV": 4.149, "gap_change_eV": 0.169, "conduction_edge": {"shift_eV": 0.165, "weight_kept_percent": 91, "on_the_dopant_percent": 0.4}, "valence_edge": {"shift_eV": -0.004, "weight_kept_percent": 80, "on_the_dopant_percent": 0.7, "split_between": [{"shift_eV": -0.054, "weight_percent": 10}, {"shift_eV": 0.007, "weight_percent": 68}]}, "gap_between_the_cell's_filled_and_empty_bands_at_the_k_points_run_eV": 4.173, "conduction_band_at_the_level_that_one_electron_for_each_dopant_would_reach": {"slope_over_the_undoped_band's": 1.0, "with_only_the_seven_nearest_put_down_to_the_array": 0.99, "with_the_array's_own_slowing": 0.96, "weight_kept_percent": 91, "on_the_dopant_percent": 0.6, "mostly_in_its_shell": "s", "on_the_replaced_atom_when_undoped_percent": 2.1}, "scattering_potential_for_electrons_eV_ang3": 43.0, "impurity_bands_in_the_gap": [{"mean_eV": 0.12, "range_eV": [0.06, 0.15], "filled_percent": 100, "on_the_dopant_percent": 6, "on_its_neighbours_percent": 52, "can_hold_electrons": 2}], "energies_looked_at_eV": [-1.2, 7.8], "notes": ["The cell's own gap is narrower than that between these edges, since other states lie between them."]}, "r²SCAN, a meta-GGA": {"k_mesh": "4×4×4, shifted off Γ", "spin": "It was run without spin.", "outcome": "It gives no free carriers.", "undoped_gap_eV": 2.964, "gap_change_eV": 0.18, "conduction_edge": {"shift_eV": 0.17, "weight_kept_percent": 90, "on_the_dopant_percent": 0.5}, "valence_edge": {"shift_eV": -0.01, "weight_kept_percent": 83, "on_the_dopant_percent": 0.6}, "gap_between_the_cell's_filled_and_empty_bands_at_the_k_points_run_eV": 2.973, "conduction_band_at_the_level_that_one_electron_for_each_dopant_would_reach": {"slope_over_the_undoped_band's": 1.0, "with_only_the_seven_nearest_put_down_to_the_array": 0.99, "with_the_array's_own_slowing": 0.96, "weight_kept_percent": 91, "on_the_dopant_percent": 0.7, "mostly_in_its_shell": "f", "on_the_replaced_atom_when_undoped_percent": 2.0}, "scattering_potential_for_electrons_eV_ang3": 44.0, "impurity_bands_in_the_gap": [{"mean_eV": 0.12, "range_eV": [0.06, 0.17], "filled_percent": 100, "on_the_dopant_percent": 7, "on_its_neighbours_percent": 53, "can_hold_electrons": 2}], "energies_looked_at_eV": [-1.2, 6.6], "notes": ["The cell's own gap is narrower than that between these edges, since other states lie between them."]}, "TASK, a meta-GGA made for band gaps": {"k_mesh": "4×4×4, shifted off Γ", "spin": "It was run without spin.", "outcome": "It gives no free carriers.", "undoped_gap_eV": 4.058, "gap_change_eV": 0.163, "conduction_edge": {"shift_eV": 0.156, "weight_kept_percent": 91, "on_the_dopant_percent": 0.5}, "valence_edge": {"shift_eV": -0.007, "weight_kept_percent": 84, "on_the_dopant_percent": 0.5, "split_between": [{"shift_eV": -0.067, "weight_percent": 8}, {"shift_eV": 0.004, "weight_percent": 74}]}, "gap_between_the_cell's_filled_and_empty_bands_at_the_k_points_run_eV": 4.004, "conduction_band_at_the_level_that_one_electron_for_each_dopant_would_reach": {"slope_over_the_undoped_band's": 1.01, "with_only_the_seven_nearest_put_down_to_the_array": 0.99, "with_the_array's_own_slowing": 0.96, "weight_kept_percent": 91, "on_the_dopant_percent": 0.6, "mostly_in_its_shell": "f", "on_the_replaced_atom_when_undoped_percent": 2.1}, "scattering_potential_for_electrons_eV_ang3": 47.0, "impurity_bands_in_the_gap": [{"mean_eV": 0.16, "range_eV": [0.1, 0.22], "filled_percent": 100, "on_the_dopant_percent": 7, "on_its_neighbours_percent": 55, "can_hold_electrons": 2}], "energies_looked_at_eV": [-1.2, 7.7], "notes": ["The cell's own gap is narrower than that between these edges, since other states lie between them."]}, "LAK, a meta-GGA made for gaps and bonding": {"k_mesh": "4×4×4, shifted off Γ", "spin": "It was run without spin.", "outcome": "It gives no free carriers.", "undoped_gap_eV": 3.243, "gap_change_eV": 0.185, "conduction_edge": {"shift_eV": 0.176, "weight_kept_percent": 90, "on_the_dopant_percent": 0.4}, "valence_edge": {"shift_eV": -0.009, "weight_kept_percent": 83, "on_the_dopant_percent": 0.6, "split_between": [{"shift_eV": -0.061, "weight_percent": 7}, {"shift_eV": 0.002, "weight_percent": 73}]}, "gap_between_the_cell's_filled_and_empty_bands_at_the_k_points_run_eV": 3.255, "conduction_band_at_the_level_that_one_electron_for_each_dopant_would_reach": {"slope_over_the_undoped_band's": 1.0, "with_only_the_seven_nearest_put_down_to_the_array": 0.99, "with_the_array's_own_slowing": 0.96, "weight_kept_percent": 91, "on_the_dopant_percent": 0.7, "mostly_in_its_shell": "f", "on_the_replaced_atom_when_undoped_percent": 2.1}, "scattering_potential_for_electrons_eV_ang3": 44.0, "impurity_bands_in_the_gap": [{"mean_eV": 0.12, "range_eV": [0.06, 0.17], "filled_percent": 100, "on_the_dopant_percent": 7, "on_its_neighbours_percent": 53, "can_hold_electrons": 2}], "energies_looked_at_eV": [-1.2, 6.9], "notes": ["The cell's own gap is narrower than that between these edges, since other states lie between them."]}, "agreement": "The methods agree on the number of free carriers. At the undoped lattice the gap widens in HSE06, r²SCAN, TASK and LAK."}, "run_times": ["PBEsol relaxation of a doped cell in VASP, 12 runs (60 atoms): 270 to 1,028 s each on 8 vCPUs (AMD EPYC, Intel Xeon).", "r²SCAN relaxation of a doped cell in VASP, 3 runs (60 atoms): 1,752 to 2,473 s each on 32 vCPUs (AMD EPYC).", "r²SCAN stress of the doped cell in VASP (60 atoms): 1,524 s on 32 vCPUs (AMD EPYC).", "r²SCAN stress of the undoped cell in VASP (60 atoms): 1,383 s on 32 vCPUs (AMD EPYC).", "r²SCAN bands of the doped cell in VASP (60 atoms): 1,658 s on 32 vCPUs (AMD EPYC).", "r²SCAN bands of the undoped cell in VASP (60 atoms): 1,016 s on 32 vCPUs (AMD EPYC).", "TASK bands of the doped cell in VASP (60 atoms): 984 s on 32 vCPUs (Intel Xeon).", "TASK bands of the undoped cell in VASP (60 atoms): 1,125 s on 32 vCPUs (AMD EPYC).", "LAK bands of the doped cell in VASP (60 atoms): 1,233 s on 32 vCPUs (AMD EPYC).", "LAK bands of the undoped cell in VASP (60 atoms): 1,066 s on 32 vCPUs (AMD EPYC).", "HSE06 bands of the doped cell in VASP (60 atoms): 6,038 s on 32 vCPUs (AMD EPYC).", "HSE06 bands of the undoped cell in VASP (60 atoms): 4,177 s on 32 vCPUs (AMD EPYC)."]}